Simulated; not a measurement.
{"formula": "Sc2TaIr9", "space_group": "P4/mmm", "property": "relaxed structure and formation energy", "method": {"name": "r²SCAN", "program": "dft", "known_error": "On alloys and other crystals with few anions or none in our tests, it missed measured formation enthalpies by 0.05 eV per atom and volumes by 1.5% on average. Its competing phases and elements may have used any of our builds. Put on one zero, their energies agreed within 0.13 meV per atom in nine of ten, but about one magnetic run in fifty ended in another state."}, "notes": ["A learned potential took the relaxation's first steps, and DFT finished it. No distortion of lower symmetry was looked for, except any that an order of spins or orbitals brings, so the crystal may be unstable against one.", "The values with spin–orbit coupling rest on a further run, with no atom moved. All the others leave it out.", "The hull is built from a list of measured and predicted phases of these elements, in the same method. Most of those were relaxed by a learned potential and then loosely by DFT, which in a few left the potential's cell as it was.", "In our tests the cohesive energies of 22 transition metals missed by 0.4 eV per atom on average, and a compound carries its elements' errors in proportion.", "The states at the Fermi level are averaged over about 0.1 eV.", "A label such as Ir1 counts that element's sites, in the structure's order.", "The formation energy is relative to hcp Sc (ferromagnetic in r²SCAN, unlike the real metal; the moments lower that metal by about 40 meV per Sc atom), bcc Ta and fcc Ir.", "Our list of phases has no other structure of this formula, so none was compared."], "structure": {"cell": {"a": 3.911, "c": 11.742}, "sites": [["Sc", "2g", 0, 0, 0.3333], ["Ta", "1a", 0, 0, 0], ["Ir", "1c", 0.5, 0.5, 0], ["Ir", "2e", 0, 0.5, 0.5], ["Ir", "2h", 0.5, 0.5, 0.3324], ["Ir", "4i", 0, 0.5, 0.1622]], "relaxed_in": "r²SCAN", "before_relaxation": {"source": "a guess, made by putting other elements into another crystal's structure, and relaxing or resizing it with learned potentials", "space_group": "P4/mmm", "cell": {"a": 3.917, "c": 11.742}, "sites": [["Sc", "2g", 0, 0, 0.3347], ["Ta", "1a", 0, 0, 0], ["Ir", "1c", 0.5, 0.5, 0], ["Ir", "2e", 0, 0.5, 0.5], ["Ir", "2h", 0.5, 0.5, 0.3319], ["Ir", "4i", 0, 0.5, 0.1633]]}}, "values": {"formation_energy_eV_per_atom": -0.695, "energy_above_hull_meV_per_atom": 9, "cohesive_energy_eV_per_atom": 7.37, "band_gap_eV": 0.0, "states_at_fermi_level_per_eV_per_atom": 0.92, "unenhanced_sommerfeld_coefficient_mJ_per_K2_per_mol_of_atoms": 2.16, "density_g_per_cm3": 18.5, "volume_Å3_per_atom": 14.97, "magnetic_order": "none", "formation_energy_with_spin_orbit_eV_per_atom": -0.69, "band_gap_with_spin_orbit_eV": 0.0, "states_at_fermi_level_with_spin_orbit_per_eV_per_atom": 0.86, "dimensions_of_bonding": 3, "is_polar": false, "nearest_neighbours_Å": {"Ir–Ir": 2.73, "Ta–Ir": 2.73, "Sc–Ir": 2.77}, "neighbours": {"Sc": "12 Ir (8 at 2.77 and 4 at 2.80 Å) [cuboctahedron]", "Ta": "12 Ir (8 at 2.73 and 4 at 2.77 Å) [cuboctahedron]", "Ir1": "8 Ir at 2.73 Å and 4 Ta at 2.77 Å [cuboctahedron]", "Ir2": "8 Ir at 2.77 Å and 4 Sc at 2.77 Å [cuboctahedron]", "Ir3": "4 Sc at 2.77 Å and 8 Ir (4 at 2.77 and 4 at 2.80 Å) [cuboctahedron]", "Ir4": "2 Ta at 2.73 Å, 8 Ir (2 at 2.73, 4 at 2.77 and 2 at 2.80 Å) and 2 Sc at 2.80 Å [cuboctahedron]"}, "shortest_distances_of_other_pairs_Å": {"Sc–Sc": 3.91, "Ta–Ta": 3.91, "Sc–Ta": 3.91}, "lowest_mixture_of_other_formulas": [{"formula": "ScTaIr6", "space_group": "P4/mmm", "share_of_atoms": 0.667, "formation_energy_eV_per_atom": -0.723, "structure_is_by_analogy": true}, {"formula": "ScIr2", "space_group": "P6_3/mmc", "share_of_atoms": 0.2, "formation_energy_eV_per_atom": -0.848, "structure_is_from": "OQMD"}, {"formula": "ScIr7", "space_group": "Fm-3m", "share_of_atoms": 0.133, "formation_energy_eV_per_atom": -0.389, "structure_is_from": "Alexandria"}], "energy_above_that_mixture_meV_per_atom": 9}, "notes_on_the_results": {"notes": ["The ScIr₂ in the mixture lies 37 meV per atom below a measured form, which is in space group Fd-3m (COD 2310175).", "The relaxed crystal is itself among the listed phases, one built by analogy with a form of Sc₂TaPt₉.", "No lower state came from starting with parallel or opposed spins."]}, "run_times": {"relaxation_and_ground_state": ["The learned potential PET-MAD, first guess at the structure, which DFT may not use (12 atoms): 14 s on 4 vCPUs (AMD EPYC).", "r²SCAN single point, 17 runs (12 atoms): from 7 s (196 k-points, light settings) to 24 s (486 k-points) on 4 vCPUs (AMD EPYC), summing to 4.1 min.", "r²SCAN single point, 5 runs (spin-polarised, light settings): from 11 s (12 atoms, 243 k-points) to 22 s (24 atoms, 100 k-points) on 16 vCPUs (AMD EPYC), summing to 77 s.", "r²SCAN relaxation, 2 runs (12 atoms): 11 s (196 k-points, 5 steps) and 12 s (486 k-points, 4 steps) on 16 vCPUs (AMD EPYC).", "r²SCAN single point with band energies (12 atoms, 256 k-points, bands at 126 k-points): 12 s on 16 vCPUs (AMD EPYC).", "r²SCAN single point with density of states (12 atoms, 128 k-points, 1,024-point k-mesh for the density of states): 14 s on 4 vCPUs (AMD EPYC).", "r²SCAN+SOC single point with density of states (12 atoms, 128 k-points, 1,024-point k-mesh for the density of states): 30 s on 16 vCPUs (AMD EPYC).", "Together these used 56 vCPU-minutes."]}}